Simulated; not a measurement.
{"formula": "Cs3KSe4", "space_group": "Immm", "property": "orbital make-up of the electronic states", "method": {"name": "r²SCAN+rVV10, with Löwdin's projections of the states", "program": "our DFT code", "known_error": "In our tests on 61 crystals, our DFT code and VASP agreed within 0.05 eV on a centre and 1 point on a share nine times in ten, but another choice of orbitals often changes a share by 10 to 60% of itself, and typically moves a centre by 0.1 eV, or by 0.3 for an early metal's d and 0.7 for a metal's p."}, "notes": ["Our DFT code projects the states on free atoms' orbitals, made orthogonal by Löwdin's method, and our own script averages over energy, so counts and shares are approximate.", "A shell's centre is the mean energy of the middle 80% of its filled states, over all its element's atoms, and its marks are the means around their 10% and 90% points. Its count includes its share of the bonds, so a formally empty shell has one too.", "Energies are from the valence-band top, and states are counted down to −17 eV. A shell may have gaps between its marks, so its centre is a mean and needn't be a level. Weight in a distant band can pull a mark far out, and the centre too.", "The shares of the highest filled and the lowest empty state are means over any states that are degenerate with them. Those within 0.3 eV can differ, since a flatter band nearby can outweigh that state.", "The rest of the states lies in shells that aren't named, such as most elements' outer s, or in no orbital, as between the atoms. At the lowest empty state it is so large that the named shells are a poor description. Most metals' empty p shells aren't projected on, so their neighbours' counts and shares take in part of that weight.", "The empty d shell of Cs isn't projected on, so the other atoms' shares take in part of that weight.", "These states are calculated without spin–orbit coupling, which would split Cs 5p and Se 4p."], "caution": "The crystal's structure or ground state is in some doubt; see the notes after the results.", "structure": {"cell": {"a": 5.246, "b": 6.433, "c": 19.702}, "sites": [["Cs", "2a", 0, 0, 0], ["Cs", "4j", 0.5, 0, 0.2962], ["K", "2c", 0.5, 0.5, 0], ["Se", "8l", 0, 0.3143, 0.3766]], "relaxed_in": "r²SCAN+rVV10", "starting_structure": "a calculated one from the Alexandria database"}, "values": {"filled_shells": {"Cs 5p": {"electrons_per_atom": 6.0, "centre_eV": -8.51, "lower_mark_eV": -8.7, "upper_mark_eV": -8.3}, "K 3p": {"electrons_per_atom": 6.0, "centre_eV": -14.35, "lower_mark_eV": -14.4, "upper_mark_eV": -14.1}, "Se 4p": {"electrons_per_atom": 4.8, "centre_eV": -1.75, "lower_mark_eV": -4.3, "upper_mark_eV": -0.2}}, "shares_within_0.3_eV_of_the_valence_band_top_percent": {"Se 4p": 95, "the rest": 5}, "shares_within_0.3_eV_of_the_conduction_band_bottom_percent": {"Se 4p": 62, "the rest": 38}, "shares_of_the_highest_filled_state_percent": {"Se 4p": 97, "the rest": 3}, "shares_of_the_lowest_empty_state_percent": {"Se 4p": 57, "the rest": 43}}, "ground_state": {"method": "r²SCAN+rVV10", "program": "our DFT code", "energy_above_hull_meV_per_atom": 76, "magnetic_order": "none"}, "notes_on_the_results": {"notes": ["The highest energy at which Cs 5p holds most of the states is −8.24 eV, and the next band begins 4.20 eV above that. The highest energy at which K 3p holds most of the states is −14.24 eV, and the next band begins 0.55 eV above that.", "The remaining notes are on the crystal's structure and ground state.", "At its size, the gap in r²SCAN+rVV10 is typically 20 to 40% too narrow, by our tests, and can be under half the real one."]}, "run_times": {"this_property": ["Our DFT code, r²SCAN+rVV10 single point with density of states (8 atoms, 5×5×5 k-mesh, 11×11×11 k-mesh for the density of states): 61 s on 16 vCPUs (Intel Xeon)."]}}